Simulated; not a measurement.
{"formula": "La6In2O", "space_group": "Fm-3m", "property": "electron–phonon coupling and superconductivity", "method": {"name": "An attempt at harmonic phonons and their coupling to the electrons by linear response in r²SCAN, without spin–orbit coupling", "program": "dft", "known_error": "In our tests, several metals that have been made had an imaginary phonon in PBEsol, and of the 48 that didn't, three had one in r²SCAN."}, "notes": ["The run wasn't on the structure given, but on the one to which it relaxes again in r²SCAN without moments."], "caution": "The crystal's structure or ground state is in some doubt; see the notes after the results.", "structure": {"cell": {"a": 10.27}, "sites": [["La", "24e", 0.2466, 0, 0], ["In", "8c", 0.25, 0.25, 0.25], ["O", "4a", 0, 0, 0]], "relaxed_in": "r²SCAN", "starting_structure": "a calculated one from the Alexandria database"}, "values": {"electron_phonon_coupling_lambda": null, "superconducting_temperature_K": null}, "ground_state": {"method": "r²SCAN", "program": "dft", "energy_above_hull_meV_per_atom": 93, "magnetic_order": "antiferromagnetic"}, "notes_on_the_results": {"notes": ["No value is given. The ground state has moments, which a run in PBEsol didn't keep, and this calculation is of the crystal without them.", "In r²SCAN it has an imaginary harmonic phonon, of 3.1i meV at q = (1, 0, 0) in the reciprocal axes of the cell that is given. The crystal may distort, or be held by its atoms' own motion, or the functional may be wrong. A mode this small can also come from too few k-points. Over the two modes of that frequency, La has 65% of the atoms' mean square displacement and O 31%. Of the mean square motion between La and its nearest neighbours (O), 10% is along the bonds and the rest across them.", "The remaining notes are on the crystal's structure and ground state.", "Only some starts reach its moments, and DFT often gives such a metal moments that the real one lacks, so this one's may not be real."]}, "run_times": {"this_property": ["r²SCAN single point, 2 runs (9 atoms): 9 s (4×4×4 k-mesh) and 18 s (7×7×7 k-mesh) on 4 vCPUs (Intel Xeon).", "r²SCAN relaxation (9 atoms, 5×5×5 k-mesh, 4 steps): 16 s on 4 vCPUs (Intel Xeon).", "r²SCAN DFPT electron–phonon coupling with its ground state, Boltzmann resistivity and Eliashberg equations, stopped early after an imaginary phonon (9 atoms, 4×4×4 k-mesh, 2×2×2 q-mesh): 82 s on 16 vCPUs (Intel Xeon).", "Together these used 25 vCPU-minutes."]}}